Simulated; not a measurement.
{"formula": "Rb3Hg2NiF9", "space_group": "P-3m1", "property": "band gap", "method": {"name": "HSE06, without phonons or spin–orbit coupling, but for the values that name the coupling", "program": "dft", "known_error": "In our tests on 44 magnetic insulators of 3d metals, HSE06 missed the measured gap, mostly an edge of absorption, by 0.7 eV on average, and was usually too wide."}, "notes": ["Whether the gap is direct is judged in the zone of the magnetic cell, which is twice as large as the crystal's primitive cell and folds its bands.", "Excitations within a partly filled d shell can absorb light far below this gap.", "That is with the moments along c, and is only an estimate, since a magnet's band edges may be other states in the two methods.", "The remaining notes are on the crystal's structure and ground state.", "r²SCAN+U can choose the wrong magnetic order, or give one to a crystal that really has none."], "structure": {"cell": {"a": 6.171, "c": 7.591}, "sites": [["Rb", "1a", 0, 0, 0], ["Rb", "2d", "1/3", "2/3", 0.3314], ["Hg", "2d", "1/3", "2/3", 0.8145], ["Ni", "1b", 0, 0, 0.5], ["F", "3e", 0.5, 0, 0], ["F", "6i", 0.154, 0.846, 0.6515]], "relaxed_in": "r²SCAN+U (U = 2.4 eV on Ni)", "starting_structure": "a calculated one from the Alexandria database"}, "values": {"band_gap_eV": 2.99, "gap_type": "indirect", "least_direct_gap_eV": 3.38, "band_gap_with_spin_orbit_eV": 2.92, "sizes_of_the_largest_moments_within_atomic_spheres_μB": {"Ni": 1.75}}, "ground_state": {"method": "r²SCAN+U", "program": "dft", "energy_above_hull_meV_per_atom": 5, "band_gap_eV": 1.81, "band_gap_with_spin_orbit_eV": 1.74, "magnetic_order": "antiferromagnetic"}, "notes_on_the_results": {"notes": ["The gap with spin–orbit coupling is HSE06's, less the 0.07 eV that the coupling takes from the gap in r²SCAN+U on this structure."]}, "run_times": {"this_property": ["HSE06 single point with band energies (30 atoms, 24 k-points, bands at 4 k-points, spin-polarised): 2.1 min on 32 vCPUs (Intel Xeon)."]}}